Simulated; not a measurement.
{"material": "Pd(111) on Mg₂SiO₄(100) (olivine structure)", "family": "metal films on oxides and halides", "design": {"metal": "Pd(111)", "substrate": "Mg2SiO4(100)"}, "interface": "Pd(111) on Mg₂SiO₄(100) (olivine structure)", "metal_structure": "fcc", "model": "A clean film on a clean face, at 0 K. It is strained to a common cell with at least six of its atoms to a layer, and never to a smaller one or a multiple of that, even where the two lattices match, so it usually meets the face at many different sites. The work of adhesion is the work to part them, or twice the metal's surface energy if that is less. The contact angle follows from it by the Young–Dupré equation.", "method": "r²SCAN+rVV10 with PAW at 450 eV, in the DFT code. The learned potential PET-MAD searched for the face's reconstruction and the film's placing, and DFT relaxed the lowest that it found, with the ceramic's lower half held and the film's outer layers rigid. There is no dipole correction. Each material's crystal and surface energy, and an insulator's band edges, were calculated once beforehand, and aren't among this design's timed runs.", "check_against_measurements": {"summary": "The work of adhesion was compared with published wetting, mostly read at second hand (Harding 1970, Ogino 1973, Li 1992, Gladkikh 2015, and others). Nearly all is of liquid drops, whose works were divided by 0.78, the median ratio of the liquids' measured tensions to the calculated surface energies. On 46 pairs, changes were 0.73 J/m² off, against 0.84 for predicting none, but changes of substrate alone were no better than predicting none, and Fe, Co and Ni on silica came out about 1 J/m² too low. So the least change is supported only for a change of metal. A single contact angle, fitted to all pairs, does better, at 0.60. Pairs that reacted in the laboratory were left out, though some are allowed here, such as Ti on MgO. The angle was not scored, and the height and the barrier are unchecked. Three pairs that were found later, on Y₂O₃ and BaTiO₃, were missed by 0.4 to 0.6 J/m², and leave those figures nearly as they are. Only 16 of the listed crystals were compared, so the rest are unchecked, as are films of Sb, Bi and compounds.", "properties": {"work of adhesion": {"bar": "missed, with an error in a change of 0.73 J/m² where at most 0.45 was allowed, and 73% of signs right where 80% were needed", "least_change_taken_as_resolved": "0.8 J/m²"}}, "failed": {"a work of adhesion's change between two substrates": "an error in a change of 0.68 J/m², against a bar of 0.45 and 0.60 for predicting no change"}}, "work_of_adhesion_J_per_m2": 1.1, "work_to_part_J_per_m2": 1.1, "work_to_part_before_sides_relax_J_per_m2": 1.24, "work_to_part_by_PET_MAD_J_per_m2": 0.74, "given_back_as_sides_relax_J_per_m2": {"film": 0.06, "ceramic": 0.09}, "contact_angle_degrees": 115, "metal_surface_energy_J_per_m2": 1.89, "ceramic_surface_energy_mean_of_both_faces_J_per_m2": 1.37, "first_layer_above_highest_ceramic_atom_angstrom": 2.11, "first_layer_to_nearest_ceramic_atom": {"Pd–Mg": {"least_angstrom": 2.55, "mean_angstrom": 3.01, "film_atoms": 13, "film_atoms_near_the_least": 6, "near_means_within_angstrom": 0.35}, "Pd–O": {"least_angstrom": 2.34, "mean_angstrom": 2.89, "film_atoms": 13, "film_atoms_near_the_least": 5, "near_means_within_angstrom": 0.35}, "Pd–Si": {"least_angstrom": 3.31, "mean_angstrom": 3.78, "film_atoms": 13, "film_atoms_near_the_least": 8, "near_means_within_angstrom": 0.35}}, "in_the_top_angstrom_of_a_cell_of_the_bare_face": "1 Mg, 2 O and 1 Si", "area_angstrom2": 84.7, "film_principal_strains": [0.0656, -0.0671], "angle_as_laid_between_film_shortest_in_plane_bond_and_face_shortest_repeat_degrees": 28.3, "k_mesh": [5, 2, 1], "electron_barrier_with_HSE06_edges_eV": 3.96, "ceramic_HSE06_gap_on_its_mesh_eV": 6.75, "barrier_range_over_the_middle_atoms_eV": 0.32, "barrier_definition": "The bulk's HSE06 conduction edge, lined up on the electrostatic potential at the slab's middle atoms, less the slab's r²SCAN+rVV10 Fermi level. The range is the span of those atoms' line-ups. That span is between single sites of a thin, relaxed slab, and isn't the mean's error. In 173 test designs the innermost atoms alone moved the mean by at most about 0.25 eV.", "bulk_HSE06_and_r2SCAN_edges_seconds_on_16_CPUs": 66, "crystals": ["Mg₂SiO₄ is indexed in Pnma, with a = 10.146 Å, b = 5.956 Å, c = 4.743 Å, as DFT relaxed it. It started from the Crystallography Open Database's entry 9014297, which PET-MAD relaxed first."], "structure_relaxed_by_PET_MAD": {"cell_angstrom": [[0.0, 4.743, 0.0], [-17.867, 0.0, 0.0], [0.0, 0.0, 28.911]], "elements": ["Mg", "Mg", "Mg", "O", "O", "O", "O", "O", "O", "Si", "Si", "Si", "O", "O", "O", "O", "O", "O", "Mg", "Mg", "Mg", "Mg", "Mg", "Mg", "O", "O", "O", "O", "O", "O", "Si", "Si", "Si", "O", "O", "O", "O", "O", "O", "Mg", "Mg", "Mg", "Mg", "Mg", "Mg", "O", "O", "O", "O", "O", "O", "Si", "Si", "Si", "O", "O", "O", "O", "O", "O", "Mg", "Mg", "Mg", "Mg", "Mg", "Mg", "O", "O", "O", "O", "O", "O", "Si", "Si", "Si", "O", "O", "O", "O", "O", "O", "Mg", "Mg", "Mg", "Pd", "Pd", "Pd", "Pd", "Pd", "Pd", "Pd", "Pd", "Pd", "Pd", "Pd", "Pd", "Pd", "Pd", "Pd", "Pd", "Pd", "Pd", "Pd", "Pd", "Pd", "Pd", "Pd", "Pd", "Pd", "Pd", "Pd", "Pd", "Pd", "Pd", "Pd", "Pd", "Pd", "Pd", "Pd", "Pd", "Pd", "Pd", "Pd", "Pd", "Pd", "Pd", "Pd", "Pd", "Pd", "Pd", "Pd", "Pd", "Pd", "Pd", "Pd", "Pd"], "positions_angstrom": [[-1.492, 2.573, 5.5], [-7.447, 2.573, 5.5], [-13.403, 2.573, 5.5], [-3.137, 3.409, 5.678], [-9.093, 3.409, 5.678], [-15.049, 3.409, 5.678], [-5.801, 3.409, 5.678], [-11.757, 3.409, 5.678], [-17.712, 3.409, 5.678], [-4.469, 2.757, 6.356], [-10.425, 2.757, 6.356], [-16.38, 2.757, 6.356], [-4.469, 1.166, 6.511], [-10.424, 1.166, 6.511], [-16.38, 1.166, 6.511], [-1.491, 1.255, 6.859], [-7.447, 1.255, 6.859], [-13.402, 1.255, 6.859], [-17.819, 0.024, 7.341], [-5.908, 0.024, 7.341], [-11.864, 0.024, 7.341], [-3.03, 0.024, 7.342], [-8.986, 0.024, 7.342], [-14.941, 0.024, 7.342], [-4.469, 3.463, 7.875], [-10.424, 3.463, 7.875], [-16.38, 3.463, 7.875], [-1.491, 3.612, 8.245], [-7.446, 3.612, 8.245], [-13.402, 3.612, 8.245], [-1.49, 2.004, 8.363], [-7.446, 2.004, 8.363], [-13.402, 2.004, 8.363], [-2.788, 1.299, 9.05], [-8.743, 1.299, 9.05], [-14.699, 1.299, 9.05], [-0.193, 1.299, 9.05], [-6.149, 1.299, 9.05], [-12.104, 1.299, 9.05], [-4.467, 2.33, 9.618], [-10.422, 2.33, 9.618], [-16.378, 2.33, 9.618], [-1.491, 4.713, 10.228], [-7.444, 4.702, 10.231], [-13.396, 4.707, 10.217], [-3.169, 3.669, 10.748], [-9.106, 3.659, 10.755], [-15.096, 3.69, 10.734], [-5.764, 3.66, 10.746], [-11.698, 3.676, 10.737], [-17.687, 3.683, 10.748], [-4.47, 4.371, 11.445], [-10.402, 4.375, 11.446], [-16.388, 4.401, 11.436], [-4.466, 1.238, 11.532], [-10.396, 1.242, 11.532], [-16.395, 1.269, 11.514], [-1.482, 1.092, 11.966], [-7.435, 1.042, 11.993], [-13.399, 1.115, 11.893], [-0.03, 2.41, 12.481], [-5.976, 2.352, 12.494], [-11.942, 2.4, 12.458], [-2.944, 2.387, 12.478], [-8.898, 2.357, 12.505], [-14.859, 2.413, 12.452], [-4.466, 3.623, 12.934], [-10.409, 3.63, 12.939], [-16.388, 3.669, 12.934], [-1.495, 3.534, 13.324], [-7.427, 3.467, 13.34], [-13.4, 3.553, 13.266], [-1.49, 0.382, 13.481], [-7.427, 0.314, 13.501], [-13.402, 0.402, 13.41], [-2.842, 1.038, 14.136], [-8.77, 0.952, 14.185], [-14.751, 1.068, 14.054], [-0.155, 1.054, 14.163], [-6.082, 0.97, 14.169], [-12.058, 1.057, 14.071], [-4.436, 0.008, 14.484], [-10.462, 0.056, 14.466], [-16.347, 0.101, 14.469], [-5.942, 0.87, 16.592], [-4.55, 3.347, 16.718], [-3.096, 1.196, 16.575], [-8.703, 0.523, 16.58], [-7.292, 3.08, 16.622], [-11.512, 0.12, 16.826], [-10.032, 2.73, 16.635], [-14.227, -0.312, 16.696], [-12.726, 2.348, 16.545], [-16.954, 4.033, 16.818], [-15.451, 1.946, 16.598], [-19.671, 3.682, 16.644], [-18.204, 1.54, 16.487], [-5.731, 2.365, 18.936], [-4.302, 0.208, 18.889], [-2.978, 2.718, 18.923], [-8.441, 2.028, 18.9], [-7.055, -0.162, 18.887], [-11.163, 1.683, 18.951], [-9.794, 4.234, 18.911], [-13.906, 1.282, 18.89], [-12.613, 3.792, 18.961], [-16.661, 0.929, 18.914], [-15.345, 3.442, 18.955], [-19.413, 0.536, 18.867], [-18.138, 3.031, 18.946], [-5.529, 3.939, 21.164], [-4.155, 1.75, 21.164], [-2.78, -0.439, 21.164], [-8.278, 3.574, 21.164], [-6.903, 1.385, 21.164], [-11.026, 3.209, 21.164], [-9.652, 1.02, 21.164], [-13.775, 2.845, 21.164], [-12.401, 0.655, 21.164], [-16.524, 2.48, 21.164], [-15.15, 0.29, 21.164], [-19.273, 2.115, 21.164], [-17.898, -0.074, 21.164], [-5.529, 0.777, 23.411], [-4.154, 3.331, 23.411], [-2.78, 1.142, 23.411], [-8.278, 0.412, 23.411], [-6.903, 2.966, 23.411], [-11.026, 0.047, 23.411], [-9.652, 2.601, 23.411], [-13.775, -0.318, 23.411], [-12.401, 2.236, 23.411], [-16.524, 4.061, 23.411], [-15.15, 1.872, 23.411], [-19.273, 3.696, 23.411], [-17.898, 1.507, 23.411]]}, "structure_relaxed_by_DFT": {"cell_angstrom": [[0.0, 4.743, 0.0], [-17.867, 0.0, 0.0], [0.0, 0.0, 28.911]], "elements": ["Mg", "Mg", "Mg", "O", "O", "O", "O", "O", "O", "Si", "Si", "Si", "O", "O", "O", "O", "O", "O", "Mg", "Mg", "Mg", "Mg", "Mg", "Mg", "O", "O", "O", "O", "O", "O", "Si", "Si", "Si", "O", "O", "O", "O", "O", "O", "Mg", "Mg", "Mg", "Mg", "Mg", "Mg", "O", "O", "O", "O", "O", "O", "Si", "Si", "Si", "O", "O", "O", "O", "O", "O", "Mg", "Mg", "Mg", "Mg", "Mg", "Mg", "O", "O", "O", "O", "O", "O", "Si", "Si", "Si", "O", "O", "O", "O", "O", "O", "Mg", "Mg", "Mg", "Pd", "Pd", "Pd", "Pd", "Pd", "Pd", "Pd", "Pd", "Pd", "Pd", "Pd", "Pd", "Pd", "Pd", "Pd", "Pd", "Pd", "Pd", "Pd", "Pd", "Pd", "Pd", "Pd", "Pd", "Pd", "Pd", "Pd", "Pd", "Pd", "Pd", "Pd", "Pd", "Pd", "Pd", "Pd", "Pd", "Pd", "Pd", "Pd", "Pd", "Pd", "Pd", "Pd", "Pd", "Pd", "Pd", "Pd", "Pd", "Pd", "Pd", "Pd", "Pd"], "positions_angstrom": [[-1.492, 2.573, 5.5], [-7.447, 2.573, 5.5], [-13.403, 2.573, 5.5], [-3.137, 3.409, 5.678], [-9.093, 3.409, 5.678], [-15.049, 3.409, 5.678], [-5.801, 3.409, 5.678], [-11.757, 3.409, 5.678], [-17.712, 3.409, 5.678], [-4.469, 2.757, 6.356], [-10.425, 2.757, 6.356], [-16.38, 2.757, 6.356], [-4.469, 1.166, 6.511], [-10.424, 1.166, 6.511], [-16.38, 1.166, 6.511], [-1.491, 1.255, 6.859], [-7.447, 1.255, 6.859], [-13.402, 1.255, 6.859], [-17.819, 0.024, 7.341], [-5.908, 0.024, 7.341], [-11.864, 0.024, 7.341], [-3.03, 0.024, 7.342], [-8.986, 0.024, 7.342], [-14.941, 0.024, 7.342], [-4.469, 3.463, 7.875], [-10.424, 3.463, 7.875], [-16.38, 3.463, 7.875], [-1.491, 3.612, 8.245], [-7.446, 3.612, 8.245], [-13.402, 3.612, 8.245], [-1.49, 2.004, 8.363], [-7.446, 2.004, 8.363], [-13.402, 2.004, 8.363], [-2.788, 1.299, 9.05], [-8.743, 1.299, 9.05], [-14.699, 1.299, 9.05], [-0.193, 1.299, 9.05], [-6.149, 1.299, 9.05], [-12.104, 1.299, 9.05], [-4.467, 2.33, 9.618], [-10.422, 2.33, 9.618], [-16.378, 2.33, 9.618], [-1.492, 4.709, 10.191], [-7.442, 4.697, 10.191], [-13.399, 4.707, 10.187], [-3.165, 3.67, 10.756], [-9.104, 3.662, 10.763], [-15.092, 3.69, 10.75], [-5.77, 3.661, 10.756], [-11.708, 3.678, 10.75], [-17.692, 3.684, 10.761], [-4.471, 4.369, 11.44], [-10.405, 4.374, 11.443], [-16.39, 4.399, 11.44], [-4.469, 1.235, 11.542], [-10.402, 1.24, 11.545], [-16.395, 1.266, 11.534], [-1.49, 1.086, 11.964], [-7.438, 1.035, 11.99], [-13.404, 1.106, 11.908], [-0.037, 2.411, 12.466], [-5.979, 2.353, 12.473], [-11.946, 2.4, 12.444], [-2.946, 2.389, 12.459], [-8.894, 2.362, 12.475], [-14.86, 2.415, 12.445], [-4.468, 3.614, 12.928], [-10.41, 3.624, 12.936], [-16.39, 3.663, 12.94], [-1.5, 3.529, 13.338], [-7.428, 3.457, 13.344], [-13.4, 3.548, 13.287], [-1.496, 0.378, 13.47], [-7.429, 0.307, 13.487], [-13.406, 0.398, 13.418], [-2.846, 1.034, 14.138], [-8.768, 0.944, 14.185], [-14.75, 1.066, 14.076], [-0.164, 1.059, 14.154], [-6.085, 0.96, 14.168], [-12.066, 1.062, 14.087], [-4.437, -0.011, 14.462], [-10.463, 0.052, 14.44], [-16.361, 0.104, 14.447], [-5.952, 0.848, 16.527], [-4.559, 3.325, 16.671], [-3.084, 1.173, 16.507], [-8.73, 0.491, 16.528], [-7.298, 3.054, 16.54], [-11.538, 0.067, 16.769], [-10.026, 2.714, 16.59], [-14.249, -0.377, 16.614], [-12.716, 2.3, 16.436], [-16.96, 3.969, 16.76], [-15.436, 1.89, 16.532], [-19.681, 3.644, 16.562], [-18.198, 1.49, 16.443], [-5.749, 2.357, 18.853], [-4.307, 0.216, 18.796], [-2.987, 2.714, 18.838], [-8.451, 2.029, 18.817], [-7.062, -0.163, 18.802], [-11.173, 1.685, 18.851], [-9.799, 4.243, 18.835], [-13.906, 1.272, 18.794], [-12.629, 3.776, 18.878], [-16.662, 0.924, 18.816], [-15.347, 3.431, 18.873], [-19.42, 0.528, 18.783], [-18.155, 3.018, 18.863], [-5.528, 3.949, 21.06], [-4.153, 1.76, 21.06], [-2.779, -0.43, 21.06], [-8.276, 3.584, 21.06], [-6.902, 1.395, 21.06], [-11.025, 3.219, 21.06], [-9.651, 1.03, 21.06], [-13.774, 2.854, 21.06], [-12.4, 0.665, 21.06], [-16.523, 2.489, 21.06], [-15.148, 0.3, 21.06], [-19.272, 2.124, 21.06], [-17.897, -0.065, 21.06], [-5.528, 0.786, 23.307], [-4.153, 3.34, 23.307], [-2.779, 1.151, 23.307], [-8.276, 0.422, 23.307], [-6.902, 2.976, 23.307], [-11.025, 0.057, 23.307], [-9.651, 2.611, 23.307], [-13.774, -0.308, 23.307], [-12.4, 2.246, 23.307], [-16.523, 4.07, 23.307], [-15.148, 1.881, 23.307], [-19.272, 3.705, 23.307], [-17.897, 1.516, 23.307]]}, "run_times": ["search of a film's placings with PET-MAD (136 atoms): 100 s on 16 vCPUs (AMD EPYC).", "r²SCAN+rVV10 relaxation of a slab, 5 runs (52 to 136 atoms): 55 to 318 s each on 16 vCPUs (AMD EPYC).", "r²SCAN+rVV10 levels of a slab (136 atoms): 112 s on 16 vCPUs (AMD EPYC)."]}